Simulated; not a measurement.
{"material": "amorphous SiO₂/largely crystalline HfO₂ with an oxide layer of 75% Sn and 25% Ag", "family": "dipole layers between amorphous silica and largely crystalline hafnia", "design": {"dopant": "Sn", "codopant": "Ag", "share": 25}, "added_cations_1e14_per_cm2": {"Ag": 1.81, "Sn": 5.44}, "method": "Learned potentials made this structure. NEP89 quenched the two films, and PET-MAD relaxed them, and then, with every mass set to 25 u, melted the middle of the stack at 5000 K, held it at 3200 K for 4.5 ps, cooled it to 1400 K in 9 ps and then to 100 K, and relaxed it. r²SCAN at 500 eV (PAW, Γ point, dipole correction) then relaxed it for up to 12 steps, towards 0.12 eV/Å. Atoms tagged 0 stayed where the potentials put them, and those tagged 2 moved as one body. The undoped stacks' and crystalline oxides' values were calculated beforehand in the DFT code, with the same PAW files. A threshold shift is the vacuum step of a blank, which is the same stack with a layer of HfO₂, less this stack's.", "check_against_measurements": "This method missed its check: for six elements, differences between mean shifts were 0.32 V off, where 0.25 was allowed and predicting no change gives 0.44. That supports a large change's direction, and not its size. The other quantities are unchecked. No measured shift was compared for Ag. No measured shift was compared for Sn.", "limits": "There is no silicon channel, gate metal or fixed charge, and the layer was put at the interface by hand. The potentials have no explicit long-range electrostatics. PET-MAD's energies favour large dipoles more than r²SCAN's do, so it probably exaggerates differences between layers. The slab's free faces can set its gap. The melt's height is fixed by an assumed volume for each oxide, which the added thickness mostly repeats.", "note": "This is one small glass. Its step scatters from glass to glass by 0.6 to 1.2 V, depending on the layer, so only the mean of many is a prediction. A state's shares are as the DFT code divides it among the atoms, and another division would give other shares.", "zero_of_the_shifts": "The blank only adds HfO₂ to HfO₂, which should shift nothing, yet its vacuum step lies 0.26 ± 0.05 V from that of the stack with no layer, for an unknown cause. So the zero of these shifts is unsure by about that much, and those from the blank were mostly more negative than the measured ones. This layer's mean shift is negative from the blank and positive from the stack with no layer, so the calculation doesn't show which way it moves a threshold.", "threshold_shift_of_all_cells_V": {"mean": -0.268, "standard_error": 0.071, "cells": 116, "mean_from_the_stack_with_no_layer": 0.018}, "r2SCAN": {"vacuum_step_hafnia_less_silica_eV": 0.73, "slab_gap_eV": 1.597, "highest_filled_state_shares": {"O": 0.52, "Si": 0.01, "Hf": 0.01, "Sn": 0.01, "Ag": 0.45}, "lowest_empty_state_shares": {"O": 0.57, "Si": 0.03, "Hf": 0.03, "Sn": 0.34, "Ag": 0.03}, "threshold_shift_V": -2.348, "largest_force_left_eV_per_angstrom": 0.064, "dopants": {"Ag": {"effective_coordination_number": 3.91, "oxygen_bond_angstrom": 2.366, "share_of_its_oxygens_on_Si": 0.78, "share_of_its_oxygens_on_Hf": 0.33}, "Sn": {"effective_coordination_number": 4.97, "oxygen_bond_angstrom": 2.026, "share_of_its_oxygens_on_Si": 0.32, "share_of_its_oxygens_on_Hf": 0.56}}, "Si_O_Si_bridges": 42, "oxygens_on_one_Si": 12, "O_O_bonds": 0}, "structure_from_the_learned_potentials": {"cell_angstrom": [10.5, 10.5, 29.0], "elements": "O O O O O O Si Si O Si Si O Si Si O O O Si O O O O O Si O Si O O O O O O Si O O Si Si Si O Si O O O O Si O O O Si O O Si Si Si O Si O O O Si O Si O O O Si O O O Si O O O Hf O Hf O O Hf O O O O O Hf Hf O O O O O O Hf O Hf O O O O Hf O O O O O O Hf Hf Hf Hf O O Hf O O O Hf Hf O O O Hf O O O Hf Hf Hf O Hf O O O Hf Hf O O Hf O O O O O Hf O O Sn O O Sn O O O Ag O O O Sn O Sn O Ag Sn O Sn", "tags": "010010110101110000001111100001100101110110010101000011100010001111111111211221122212122212112112111122211112121122222122212122222121121112112111111111111111111111111", "positions_angstrom": [[6.141, 8.973, 7.305], [1.977, 7.255, 14.858], [9.391, 1.949, 9.065], [10.166, 5.298, 6.259], [1.034, 7.627, 9.79], [6.963, 2.756, 8.417], [8.316, 3.185, 9.232], [10.282, 10.262, 12.191], [1.742, 6.793, 5.487], [4.402, 8.821, 10.502], [8.683, 5.002, 6.865], [9.088, 0.304, 11.185], [9.948, 3.497, 14.523], [2.738, 0.713, 11.62], [5.403, 3.307, 6.459], [3.148, 7.397, 7.663], [1.824, 9.548, 7.988], [3.17, 6.574, 6.259], [3.683, 3.306, 8.437], [4.172, 9.455, 9.054], [5.753, 9.208, 11.319], [5.291, 8.086, 18.018], [8.316, 5.569, 12.607], [3.241, 3.374, 10.052], [4.463, 7.192, 10.192], [0.199, 6.823, 6.009], [8.494, 9.266, 6.581], [4.538, 7.1, 5.53], [6.724, 8.22, 5.009], [3.238, 1.834, 10.536], [0.549, 5.942, 11.767], [7.877, 6.436, 6.643], [0.592, 8.653, 8.575], [1.791, 3.936, 10.727], [10.077, 9.801, 9.058], [9.037, 0.403, 9.571], [1.046, 7.49, 11.457], [5.848, 8.734, 12.888], [7.638, 0.006, 8.819], [7.305, 4.629, 11.769], [3.033, 0.123, 15.362], [3.407, 5.007, 6.51], [8.854, 4.558, 8.438], [9.411, 7.465, 14.247], [5.357, 8.448, 5.948], [6.355, 3.778, 12.774], [4.016, 9.436, 6.29], [1.126, 0.626, 11.8], [8.147, 7.855, 5.799], [7.968, 3.675, 6.179], [6.979, 1.038, 6.472], [7.304, 10.127, 7.292], [1.393, 4.593, 12.263], [5.14, 5.734, 9.95], [4.698, 9.49, 13.796], [4.506, 4.257, 7.426], [0.11, 7.644, 7.411], [5.345, 5.358, 8.339], [7.258, 9.109, 13.523], [3.329, 9.028, 7.738], [9.567, 7.525, 5.031], [6.842, 2.643, 6.807], [8.117, 3.579, 10.773], [9.895, 10.332, 13.747], [3.41, 1.198, 13.019], [4.218, 0.473, 14.226], [4.251, 4.522, 10.596], [3.257, 9.74, 11.25], [6.555, 5.613, 10.707], [8.545, 6.104, 14.138], [0.056, 8.678, 11.881], [0.45, 3.621, 13.177], [10.398, 3.588, 23.989], [3.533, 9.255, 18.752], [10.394, 5.599, 20.388], [10.397, 10.279, 22.463], [5.147, 9.16, 22.176], [6.824, 5.207, 20.352], [5.225, 6.52, 19.704], [5.146, 6.438, 21.977], [5.148, 3.909, 22.167], [6.895, 3.589, 23.986], [3.434, 2.437, 20.026], [8.647, 9.164, 22.17], [5.269, 1.523, 19.863], [6.897, 5.027, 22.457], [10.399, 6.395, 23.928], [10.395, 1.145, 23.94], [7.36, 8.693, 16.462], [1.646, 9.159, 22.172], [2.721, 4.947, 13.113], [3.393, 5.113, 20.294], [1.646, 7.686, 23.56], [3.312, 10.469, 20.362], [3.395, 3.888, 18.484], [8.648, 3.914, 22.174], [1.775, 10.423, 18.231], [7.136, 6.315, 14.855], [2.659, 8.114, 17.207], [6.996, 9.219, 18.685], [5.154, 1.188, 21.979], [8.647, 6.441, 21.974], [3.394, 8.835, 23.991], [6.96, 0.056, 20.326], [3.546, 7.712, 19.994], [1.764, 2.669, 18.177], [8.697, 9.118, 14.893], [1.647, 2.44, 23.565], [8.488, 6.345, 19.806], [5.146, 7.688, 23.563], [10.424, 9.297, 16.324], [5.449, 1.405, 14.69], [10.399, 5.025, 22.457], [3.397, 6.392, 23.932], [1.651, 6.436, 21.974], [10.395, 8.836, 23.987], [3.397, 10.273, 22.462], [10.359, 9.398, 18.506], [6.896, 6.395, 23.931], [6.897, 8.837, 23.989], [8.648, 1.194, 21.979], [1.697, 1.355, 19.793], [1.649, 3.907, 22.17], [6.694, 5.923, 18.05], [3.398, 3.586, 23.988], [3.398, 5.025, 22.458], [8.646, 7.691, 23.559], [5.148, 2.441, 23.561], [3.399, 1.144, 23.932], [8.687, 1.423, 19.773], [1.643, 1.187, 21.982], [6.796, 7.793, 20.09], [5.21, 3.056, 18.339], [6.897, 10.279, 22.464], [10.41, 3.591, 17.937], [10.416, 0.036, 20.251], [6.677, 3.894, 16.141], [8.647, 2.441, 23.566], [5.182, 0.028, 18.489], [7.042, 2.587, 19.881], [6.901, 1.146, 23.94], [1.449, 5.384, 18.098], [9.445, 4.994, 14.879], [1.712, 6.412, 19.907], [8.605, 0.002, 18.32], [0.177, 3.078, 15.908], [6.157, 6.974, 16.439], [10.414, 2.559, 19.78], [1.006, 8.109, 19.389], [7.115, 3.855, 18.117], [8.67, 2.549, 14.149], [8.942, 4.937, 18.392], [4.166, 5.781, 18.059], [0.369, 5.256, 9.324], [8.672, 2.508, 17.884], [8.878, 8.009, 18.735], [5.31, 7.199, 12.875], [2.795, 6.125, 16.596], [2.491, 7.585, 12.114], [3.531, 6.704, 13.556], [3.106, 4.191, 16.366], [2.346, 2.287, 15.627], [1.788, 9.098, 15.74], [4.424, 6.644, 15.416], [6.749, 2.914, 14.515]]}, "structure_after_r2SCAN": {"cell_angstrom": [10.5, 10.5, 29.0], "elements": "O O O O O O Si Si O Si Si O Si Si O O O Si O O O O O Si O Si O O O O O O Si O O Si Si Si O Si O O O O Si O O O Si O O Si Si Si O Si O O O Si O Si O O O Si O O O Si O O O Hf O Hf O O Hf O O O O O Hf Hf O O O O O O Hf O Hf O O O O Hf O O O O O O Hf Hf Hf Hf O O Hf O O O Hf Hf O O O Hf O O O Hf Hf Hf O Hf O O O Hf Hf O O Hf O O O O O Hf O O Sn O O Sn O O O Ag O O O Sn O Sn O Ag Sn O Sn", "tags": "010010110101110000001111100001100101110110010101000011100010001111111111211221122212122212112112111122211112121122222122212122222121121112112111111111111111111111111", "positions_angstrom": [[6.141, 8.973, 7.305], [2.189, 7.402, 14.644], [9.391, 1.949, 9.065], [10.166, 5.298, 6.259], [1.022, 7.62, 9.765], [6.963, 2.756, 8.417], [8.32, 3.176, 9.222], [10.387, 10.341, 12.191], [1.742, 6.793, 5.487], [4.429, 8.834, 10.508], [8.683, 5.002, 6.865], [9.161, 0.314, 11.182], [10.045, 3.475, 14.38], [2.82, 0.778, 11.661], [5.403, 3.307, 6.459], [3.148, 7.397, 7.663], [1.824, 9.548, 7.988], [3.17, 6.574, 6.259], [3.683, 3.306, 8.437], [4.172, 9.455, 9.054], [5.821, 9.253, 11.236], [5.473, 7.87, 17.829], [8.484, 5.521, 12.457], [3.296, 3.426, 10.058], [4.596, 7.231, 10.104], [0.199, 6.823, 6.009], [8.494, 9.266, 6.581], [4.538, 7.1, 5.53], [6.724, 8.22, 5.009], [3.334, 1.918, 10.611], [0.656, 6.022, 11.801], [7.877, 6.436, 6.643], [0.592, 8.653, 8.575], [1.853, 4.018, 10.681], [10.077, 9.801, 9.058], [9.045, 0.404, 9.577], [1.183, 7.541, 11.422], [6.015, 8.732, 12.781], [7.638, 0.006, 8.819], [7.364, 4.635, 11.717], [3.304, 0.038, 15.393], [3.407, 5.007, 6.51], [8.854, 4.558, 8.438], [9.544, 7.446, 14.068], [5.357, 8.448, 5.948], [6.371, 3.855, 12.725], [4.016, 9.436, 6.29], [1.203, 0.748, 11.804], [8.147, 7.855, 5.799], [7.968, 3.675, 6.179], [6.979, 1.038, 6.472], [7.304, 10.127, 7.292], [1.494, 4.649, 12.227], [5.214, 5.76, 9.935], [4.868, 9.458, 13.71], [4.506, 4.257, 7.426], [0.11, 7.644, 7.411], [5.345, 5.358, 8.339], [7.44, 9.078, 13.375], [3.329, 9.028, 7.738], [9.567, 7.525, 5.031], [6.842, 2.643, 6.807], [8.128, 3.524, 10.76], [9.96, 10.411, 13.724], [3.502, 1.18, 13.081], [4.4, 0.418, 14.216], [4.316, 4.566, 10.589], [3.321, 9.815, 11.256], [6.654, 5.614, 10.628], [8.721, 6.068, 13.984], [0.294, 8.781, 11.893], [0.562, 3.61, 13.053], [10.623, 3.337, 23.736], [3.787, 9.003, 18.543], [10.621, 5.299, 20.125], [10.621, 10.028, 22.211], [5.372, 8.909, 21.923], [7.06, 4.942, 20.073], [5.434, 6.296, 19.495], [5.371, 6.187, 21.724], [5.372, 3.658, 21.914], [7.12, 3.338, 23.733], [3.637, 2.201, 19.773], [8.871, 8.913, 21.918], [5.485, 1.294, 19.639], [7.121, 4.776, 22.204], [10.624, 6.144, 23.676], [10.619, 0.894, 23.688], [7.484, 8.52, 16.269], [1.87, 8.908, 21.919], [2.826, 4.992, 13.066], [3.609, 4.866, 20.028], [1.871, 7.435, 23.308], [3.507, 10.236, 20.096], [3.617, 3.644, 18.239], [8.872, 3.662, 21.922], [1.992, 10.105, 17.898], [7.275, 6.2, 14.634], [2.815, 7.817, 17.098], [7.194, 9.001, 18.476], [5.379, 0.936, 21.727], [8.871, 6.19, 21.721], [3.618, 8.584, 23.738], [7.178, -0.168, 20.084], [3.736, 7.468, 19.777], [1.987, 2.41, 17.899], [8.85, 9.065, 14.808], [1.871, 2.188, 23.312], [8.712, 6.145, 19.571], [5.371, 7.437, 23.31], [10.586, 9.129, 16.163], [5.66, 1.346, 14.597], [10.624, 4.774, 22.204], [3.622, 6.141, 23.68], [1.876, 6.185, 21.722], [10.62, 8.585, 23.735], [3.621, 10.022, 22.21], [10.509, 9.143, 18.313], [7.121, 6.144, 23.679], [7.122, 8.586, 23.736], [8.872, 0.942, 21.727], [1.917, 1.118, 19.53], [1.873, 3.655, 21.918], [6.946, 5.794, 17.883], [3.623, 3.335, 23.735], [3.622, 4.774, 22.205], [8.871, 7.44, 23.306], [5.373, 2.19, 23.309], [3.624, 0.893, 23.679], [8.891, 1.206, 19.549], [1.868, 0.935, 21.73], [6.997, 7.574, 19.895], [5.443, 2.834, 18.125], [7.122, 10.028, 22.212], [10.628, 3.406, 17.769], [10.646, -0.181, 19.989], [6.834, 3.913, 16.044], [8.872, 2.19, 23.313], [5.4, -0.183, 18.256], [7.245, 2.356, 19.702], [7.126, 0.895, 23.687], [1.669, 5.141, 17.854], [9.645, 4.998, 14.752], [1.914, 6.18, 19.678], [8.797, -0.203, 18.08], [0.275, 2.96, 15.721], [6.338, 6.754, 16.263], [10.648, 2.322, 19.547], [1.092, 7.846, 19.256], [7.325, 3.702, 18.01], [8.731, 2.612, 13.957], [9.165, 4.771, 18.139], [4.431, 5.537, 17.807], [0.277, 5.297, 9.43], [8.853, 2.345, 17.711], [9.028, 7.792, 18.469], [5.466, 7.2, 12.732], [3.018, 5.915, 16.398], [2.726, 7.539, 11.834], [3.682, 6.761, 13.422], [3.344, 4.001, 16.101], [2.399, 2.256, 15.197], [2.014, 9.082, 15.8], [4.603, 6.508, 15.23], [6.831, 2.938, 14.417]]}, "run_times": ["melt and quench of 2 cells with the learned potential PET-MAD, 64 runs (165 atoms): 2,189 to 5,012 s each on 4 vCPUs (AMD EPYC, Intel Xeon).", "r²SCAN relaxation, 127 runs (165 atoms): 136 to 1,533 s each on 16 vCPUs (AMD EPYC, Intel Xeon).", "HSE06 single point, 4 runs (165 atoms): 758 to 1,166 s each on 16 vCPUs (Intel Xeon)."]}